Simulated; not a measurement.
{"formula": "YSiO", "space_group": "R-3m", "property": "spin–orbit splittings at the band edges", "method": {"name": "r²SCAN with spin–orbit coupling", "program": "dft", "known_error": "In our tests on 11 semiconductors with no atom heavier than tellurium, r²SCAN's split-off energies were typically 5% under the measured ones (in Carrier and Wei, arXiv:cond-mat/0403409), while its gaps are usually too narrow, and its spin splittings have had only one test against measurement (Sakano et al., arXiv:1205.3005)."}, "notes": ["The bands, and so the gap, were made self-consistent with spin–orbit coupling, with no atom moved.", "The crystal has an inversion, which with time reversal keeps every level twofold, so no band's spins are split.", "Coordinates of k are in the reciprocal axes of the conventional cell."], "structure": {"cell": {"a": 3.783, "c": 25.007}, "sites": [["Y", "6c", 0, 0, 0.2239], ["Si", "6c", 0, 0, 0.3528], ["O", "6c", 0, 0, 0.1315]], "relaxed_in": "r²SCAN", "starting_structure": "a guess, made by putting other elements into another crystal's structure, and relaxing or resizing it with learned potentials"}, "values": {"r²SCAN_gap_without_the_coupling_eV": 0.79, "r²SCAN_gap_with_the_coupling_eV": 0.79, "valence_top_at": "zone-boundary point k = (0, 0, 1.5)", "conduction_bottom_at": "near k = (0.3, 0.3, 1.5)", "valence_spin_splitting_meV": 0, "valence_spin_splitting_coefficient_α_eV_Å": 0, "conduction_spin_splitting_meV": 0, "conduction_spin_splitting_coefficient_α_eV_Å": 0}, "ground_state": {"method": "r²SCAN", "program": "dft", "energy_above_hull_meV_per_atom": 0, "magnetic_order": "none"}, "notes_on_the_results": {"notes": ["Without the coupling, neither edge is a threefold level that lies clear of the other bands, so no split-off energy is given.", "The remaining notes are on the crystal's structure and ground state.", "At its size, the gap in r²SCAN is typically 20 to 40% too narrow, by our tests, and can be under half the real one."]}, "run_times": {"this_property": ["r²SCAN+SOC single point with band energies (6 atoms, 196 k-points, with a search for the band edges over many further k-points): 6 s on 16 vCPUs (AMD EPYC)."]}}